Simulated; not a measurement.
{"formula": "KI", "space_group": "Pm-3m", "property": "band gap", "method": {"name": "HSE06, without phonons or spin–orbit coupling, but for the values that name the coupling", "program": "dft", "known_error": "In our tests on ten ionic halides to which it gave 4 to 6 eV, HSE06 was 1.1 to 2.6 eV narrower than the measured band gap."}, "notes": ["The change that spin–orbit coupling makes to the gap is from HSE06 made self-consistent with it.", "The remaining notes are on the crystal's structure and ground state.", "A real form can lie above another if it is made at high pressure or temperature. DFT can also misrank two forms, as r²SCAN puts rutile above anatase, and hcp Co above bcc."], "structure": {"cell": {"a": 4.238}, "sites": [["K", "1a", 0, 0, 0], ["I", "1b", 0.5, 0.5, 0.5]], "relaxed_in": "r²SCAN+rVV10", "starting_structure": "a calculated one from the Materials Project"}, "values": {"band_gap_eV": 4.41, "gap_type": "indirect", "valence_top_at": "M", "conduction_bottom_at": "Γ", "least_direct_gap_eV": 4.83, "least_direct_gap_at": "Γ", "band_gap_with_spin_orbit_eV": 4.35, "least_direct_gap_with_spin_orbit_eV": 4.48}, "measured": ["Measured on KI (rocksalt, Fm-3m): band gap 6.0 eV.", "Measured on KI (B1 (NaCl-type), Fm-3m): band gap 6.2 eV.", "Measured on KI (rocksalt, Fm-3m): band gap 6.3 eV (80 K, direct, Γ15(3/2)-Γ1 interband threshold, optical absorption)."], "ground_state": {"method": "r²SCAN+rVV10", "program": "dft", "energy_above_hull_meV_per_atom": 41, "band_gap_eV": 4.07, "band_gap_with_spin_orbit_eV": 4.01, "magnetic_order": "none"}, "notes_on_the_results": {"notes": ["The remaining notes are on the crystal's structure and ground state.", "The crystal lies 41 meV per atom above another structure of this formula, a measured one (COD 9008654) in space group Fm-3m."]}, "run_times": {"this_property": ["HSE06 single point with band energies, 2 runs (2 atoms): 5 s (5×5×5 k-mesh, bands at 2 k-points) and 5 s (54 k-points, bands at 1 k-point) on 16 vCPUs (AMD EPYC).", "HSE06+SOC single point with band energies (2 atoms, 54 k-points, bands at 1 k-point): 15 s on 16 vCPUs (AMD EPYC).", "Together these used 6.7 vCPU-minutes."]}}